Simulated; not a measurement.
{"formula": "Sr2CuO2I2", "space_group": "I4/mmm", "property": "effective masses", "method": {"name": "r²SCAN+rVV10 without spin–orbit coupling or phonons, as the bare bands' conductivity masses, averaged over each edge's carriers at 300 K", "program": "The DFT code and BoltzTraP2 26.3.1", "known_error": "We have no test on magnets, whose masses depend strongly on the functional."}, "notes": ["A carrier's mass is the harmonic mean over directions.", "The distance to the next band is the least at one k-point, among the states within 0.1 eV of the edge.", "Spin–orbit coupling on its heavy atoms can change the masses markedly.", "The moments are held in their order, which a real crystal may have lost at 300 K. Another order, even of nearly the same energy, can halve or double a heavy mass.", "Values are capped at 50 mₑ. A heavier mass is only rough, and the interpolation's noise can make it far too light.", "The remaining notes are on the crystal's structure and ground state.", "Without a U, the gap in r²SCAN+rVV10 of a compound with moments on an open d shell can be several times too narrow.", "r²SCAN+rVV10 can choose the wrong magnetic order, or give one to a crystal that really has none."], "caution": "Some of these results are doubtful; see the notes after them.", "values": {"electron_mass_mₑ": 1.1, "electron_masses_by_direction_mₑ": {"in the ab plane": 0.75, "along c": "over 50"}, "electron_density_of_states_mass_mₑ": 2.1, "effective_density_of_conduction_states_at_300_K_per_cm3": 7.8e+19, "distance_to_the_next_conduction_band_of_its_spin_eV": 3.66, "hole_mass_mₑ": 0.67, "hole_masses_by_direction_mₑ": {"in the ab plane": 0.44, "along c": "over 50"}, "hole_density_of_states_mass_mₑ": 2.3, "effective_density_of_valence_states_at_300_K_per_cm3": 8.6e+19, "distance_to_the_next_valence_band_of_its_spin_eV": 0.28}, "structure": {"cell": {"a": 4.02, "c": 19.825}, "sites": [["Sr", "4e", 0, 0, 0.417], ["Cu", "2a", 0, 0, 0], ["O", "4c", 0, 0.5, 0], ["I", "4e", 0, 0, 0.1703]], "relaxed_in": "r²SCAN+rVV10", "starting_structure": "a calculated one from the Materials Project"}, "ground_state": {"method": "r²SCAN+rVV10", "program": "dft", "energy_above_hull_meV_per_atom": 0, "magnetic_order": "antiferromagnetic"}, "notes_on_the_results": {"notes": ["Electrons: 0.75 mₑ in the ab plane and 170 along c, with a harmonic mean of 1.12. Their density-of-states mass, with all bands and valleys, is 2.12 mₑ. At the edge's own wavevector, the next band of its spin lies 3.90 eV higher. Among the states within 0.1 eV of the edge, that vertical distance falls to about 3.66 eV.", "Holes: 0.44 mₑ in the ab plane and over 230 along c, with a harmonic mean of 0.67. Their density-of-states mass, with all bands and valleys, is 2.27 mₑ. At the edge's own wavevector, the next band of its spin lies 0.74 eV lower. Among the states within 0.1 eV of the edge, that vertical distance falls to about 0.28 eV.", "The gap of these bands, 0.54 eV, is well under HSE06's, 2.28, but HSE06 can overstate the gaps of such compounds, so either may be the nearer.", "The magnetic cell is twice as large as the crystal's primitive cell. That folds the bands, so the next band can be the same one, brought from another wavevector."]}, "run_times": {"this_property": ["r²SCAN+rVV10 single point with band energies, 7 runs (14 atoms, 128 k-points, spin-polarised): from 34 s (bands at 2 k-points) to 1.9 min (bands at 320 k-points) on 16 vCPUs, summing to 9.2 min.", "BoltzTraP2, band interpolation and Boltzmann transport (14 atoms, 12 bands, 784 irreducible k-points): 27 s on 4 vCPUs (Intel Xeon).", "Together these used 2.5 vCPU-hours."]}}